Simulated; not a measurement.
{"formula": "La4RuSe3", "space_group": "P2/c", "property": "plasma frequency and Fermi velocity", "method": {"name": "r²SCAN+rVV10", "program": "The DFT code and BoltzTraP2 26.3.1", "known_error": "In our tests on 28 metals, its plasma frequencies missed the measured ones by 13% in the median and were mostly too high, most of all in the magnets Fe and FeSn, at 1.7 and 2.6 times the measured."}, "notes": ["BoltzTraP2 interpolated the bands from 2604 irreducible k-points. The sums over the Fermi surface are at 300 K, without spin–orbit coupling. The plasma frequency is Drude's, unscreened. All electrons are taken to have one mean free path λ, which isn't calculated. Correlations that make electrons heavier are left out."], "structure": {"cell": {"a": 7.64, "b": 8.595, "c": 7.371, "beta": 110.23}, "sites": [["La", "4g", 0.2287, 0.1135, -0.0038], ["La", "4g", 0.2334, 0.3522, 0.4762], ["Ru", "2e", 0, 0.1337, 0.25], ["Se", "2e", 0, 0.6204, 0.25], ["Se", "2f", 0.5, 0.3812, 0.25], ["Se", "2f", 0.5, 0.8743, 0.25]], "relaxed_in": "r²SCAN+rVV10", "starting_structure": "a calculated one from the Alexandria database"}, "values": {"plasma_frequency_eV": 1.42, "rms_fermi_velocity_1e5_m_per_s": 2.0, "resistivity_times_mean_free_path_1e-16_ohm_m2": 52.2, "lowest_plasma_frequency_eV": 1.18, "highest_plasma_frequency_eV": 1.58, "resistivity_times_mean_free_path_along_best_axis_1e-16_ohm_m2": 44.4, "resistivity_times_mean_free_path_along_worst_axis_1e-16_ohm_m2": 69.4}, "ground_state": {"method": "r²SCAN+rVV10", "program": "dft", "energy_above_hull_meV_per_atom": 18, "magnetic_order": "none"}, "notes_on_the_results": {"notes": ["The plasma frequency is 1.58 eV along [10−1], 1.46 at 2° from [101] and 1.18 along b, with a root mean square of 1.42. On their own k-mesh, these sums have 0.55 states per eV and atom at the Fermi level.", "The resistivity times λ is 44.4 × 10⁻¹⁶ Ω m² at 10° from [10−1], 48.6 at 8° from [101] and 69.4 along b, with a harmonic mean of 52.2."]}, "run_times": {"this_property": ["r²SCAN+rVV10 single point with band energies, 11 runs (16 atoms, 120 k-points): from 24 s (bands at 62 k-points) to 1.8 min (bands at 981 k-points) on 16 vCPUs (AMD EPYC), summing to 12 min.", "BoltzTraP2, band interpolation and Boltzmann transport, 5 runs (16 atoms, 6 bands): from 2 s (62 irreducible k-points) to 43 s (2,604 irreducible k-points) on 4 vCPUs (AMD EPYC), summing to 56 s.", "Together these used 3.4 vCPU-hours."]}}